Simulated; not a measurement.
{"formula": "VN", "space_group": "Fm-3m", "property": "relaxed structure and ground state", "method": {"name": "HSEsol", "program": "dft", "in_general": "The crystal is relaxed with density functional theory in a plane-wave PAW code, using HSEsol, a hybrid of PBEsol with a quarter of exact exchange at short range, with spin. DFT starts from a learned potential's guess (PET-MAD or PET-OMat) where that lies near the starting structure, and from the starting structure too where the guess goes far. A few collinear magnetic orders are tried wherever a moment survives, and the relaxation keeps the starting symmetry unless such an order lowers it. All this is at 0 K, for perfectly ordered crystals, without zero-point energy, spin–orbit coupling, a Hubbard U or long-range dispersion forces. Here r²SCAN relaxes each crystal first and searches its magnetic orders. HSEsol then relaxes it again on a coarser k-mesh, and its energy is corrected to the usual mesh by the change that r²SCAN shows between the two. In HSE06, where we tested it, that leaves an error of about 2 meV per atom in an insulator, and up to 20 in a metal. Where both functionals give a crystal no moments and a gap of over 0.15 eV, and r²SCAN shows that the coarser mesh displaces its structure, that is corrected in the same way.", "caveats": ["HSEsol keeps HSE06's screening length, which HSE06's authors chose partly by its agreement with 13 solids' measured band gaps, and this crystal may have been among them."]}, "caution": "Some of these results are doubtful; see the notes after them.", "structure": {"cell": {"a": 4.144}, "sites": [["V", "4a", 0, 0, 0], ["N", "4b", 0.5, 0.5, 0.5]], "relaxed_in": "HSEsol", "starting_structure": "a measured one from the Crystallography Open Database", "before_relaxation": {"space_group": "Fm-3m", "cell": {"a": 4.133}, "sites": [["V", "4a", 0, 0, 0], ["N", "4b", 0.5, 0.5, 0.5]]}}, "values": {"volume_Å3_per_atom": 8.9, "density_g_per_cm3": 6.06, "formation_energy_eV_per_atom": -1.402, "band_gap_eV": 1.04, "least_direct_gap_eV": 1.18, "magnetic_order": "antiferromagnetic", "net_spin_moment_μB_per_formula_unit": 0.0, "largest_atomic_spin_moment_μB": 1.29}, "measured": ["Measured at an unlisted temperature: a = 4.133 Å (Sharygin et al., Minerals, 2020; COD 1557477). The relaxed volume is 0.8% larger."], "notes_on_the_results": {"notes": ["Relaxed VN: space group Fm-3m, 2 atoms in the primitive cell, 8.90 Å³ per atom, 6.06 g/cm³", "Neighbours: V has 6 N at 2.07 Å and 12 V at 2.93 Å [VN₆ octahedron]. N has 6 V at 2.07 Å.", "Formation energy: −1.402 eV per atom, from bcc V (space group Im-3m, ferromagnetic in the lowest state that our search found in HSEsol, unlike the real metal) and N₂ molecules.", "Magnetism: antiferromagnetic, with no net moment. Spins are opposed in 2/3 of the V–V pairs at 2.93 Å and in 1/3 at 4.14 Å. The pairs that N bridges at over 140° are V–N–V at 4.14 Å (180°), 1/3 opposed. The moments within atomic spheres, whose radii are about 0.4 of each atom's shortest bond and so grow with it, are V ±1.29 μB. r²SCAN's lowest order has no gap, so the orders were also searched in r²SCAN with a U, and its best with opposed spins was then relaxed in HSEsol, as were parallel spins. In HSEsol it lies 454 meV per V below them, give or take 40 on these k-meshes. Only one of the two has a gap, so they may differ in the state of their orbitals and not just in the coupling of their spins. So that difference isn't given as the energy between orders. In r²SCAN itself, the best order with opposed spins lies 141 meV per V below parallel spins.", "The d or f electrons can settle in several states. Started from orbitals that a U had ordered, they end 48 meV per atom lower than from the usual start, before HSEsol moves any atom, and that state is given. The U itself isn't in the result.", "This state strains the crystal by up to 2.9%, which is averaged out in the structure above. Before that averaging, V has 6 N (1 at 2.00, 1 at 2.03 and 4 at 2.10 Å).", "HSEsol began from r²SCAN's result, and ran on a coarser k-mesh. r²SCAN makes this crystal a metal, unlike HSEsol, so it can't correct the energy for that mesh, which may leave it off by a few meV per atom.", "r²SCAN had relaxed the crystal to 8.91 Å³ per atom.", "Band gap (HSEsol): 1.04 eV, indirect. The least direct gap is 1.18 eV. That is in the zone of the magnetic cell, which is 4 times as large as the crystal's primitive cell and folds its bands. On this structure r²SCAN has no gap."]}, "run_times": {"this_calculation": ["r²SCAN single point, 19 runs: from 1 s (2 atoms, 15×15×15 k-mesh, light settings) to 22 s (8 atoms, 864 k-points, spin-polarised, light settings) on 4 vCPUs, summing to 2.8 min.", "r²SCAN single point, 3 runs (8 atoms, spin-polarised): from 13 s to 41 s (both of those: 3,456 k-points) on 16 vCPUs, summing to 69 s.", "r²SCAN relaxation, 6 runs (spin-polarised): from 15 s (2 atoms, 17×17×17 k-mesh, 5 steps) to 36 s (2 atoms, 23×23×23 k-mesh, 5 steps) on 4 vCPUs, summing to 2.4 min.", "r²SCAN relaxation, 6 runs (spin-polarised): from 16 s (8 atoms, 600 k-points, 6 steps) to 1.8 min (8 atoms, 3,456 k-points, 8 steps) on 16 vCPUs, summing to 4.7 min.", "r²SCAN relaxation, with its SCF unconverged (2 atoms, 17×17×17 k-mesh, spin-polarised, 4 steps): 34 s on 4 vCPUs (Intel Xeon).", "r²SCAN+U single point, 17 runs: from 2 s (2 atoms, 8×8×8 k-mesh, spin-polarised) to 3.8 min (8 atoms, 864 k-points, spin-polarised) on 4 vCPUs (Intel Xeon), summing to 9.5 min.", "r²SCAN+U search for the lowest filling of the orbitals, 2 runs (spin-polarised, light settings): 3 s (2 atoms, 5×5×5 k-mesh) and 7 s (8 atoms, 32 k-points) on 4 vCPUs (Intel Xeon).", "HSEsol single point, 10 runs (spin-polarised): from 68 s (2 atoms, 3,456 k-points) to 56 min (4 atoms, 1,728 k-points) on 16 vCPUs, summing to 1.8 h.", "PBEsol+U single point, 12 runs (spin-polarised): from 1 s (2 atoms, 5×5×5 k-mesh) to 3 s (8 atoms, 32 k-points) on 4 vCPUs (Intel Xeon), summing to 23 s.", "PBEsol+U search for the lowest filling of the orbitals, 4 runs (spin-polarised, light settings): from 6 s (2 atoms, 5×5×5 k-mesh) to 86 s (8 atoms, 32 k-points) on 4 vCPUs (Intel Xeon), summing to 2.4 min.", "HSEsol relaxation, 3 runs (spin-polarised): from 6.8 min (2 atoms, 3,456 k-points, 4 steps) to 37 min (4 atoms, 1,728 k-points, 4 steps) on 16 vCPUs, summing to 60 min.", "r²SCAN single point with band energies (8 atoms, 1,152 k-points, bands at 278 k-points, spin-polarised): 26 s on 16 vCPUs (Intel Xeon).", "HSEsol single point with band energies, 2 runs (8 atoms, 245 k-points, spin-polarised): 3.0 h (bands at 9 k-points) and 3.9 h (bands at 2 k-points) on 16 vCPUs.", "Together these used 159 vCPU-hours."]}}